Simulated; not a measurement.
{"formula": "Tl2HgNpI6", "space_group": "R3", "property": "electric field gradients and quadrupole couplings", "method": {"name": "r²SCAN+U (U = 1 eV on Np)", "program": "dft", "known_error": "These runs use the DFT code's usual PAW data, as the ground state did."}, "notes": ["The gradients are for atoms at rest. Vzz is the tensor's principal value of largest size. A coupling is the size of eQVzz/h, for the isotope's tabulated quadrupole moment Q (Stone, IAEA, INDC(NDS)-0833, 2021). A site's number counts its element's sites in the structure's order.", "Spin–orbit coupling is left out, which can move the gradients at and beside Tl, Hg, Np and I. In our tests it moved some heavy elements' by next to nothing, and Bi's in Bi₂Se₃ by over half.", "We haven't compared a gradient at Tl1, Tl2 and Hg with measurement, so the known error doesn't cover it.", "The gradients are those of the magnetic state, whose order, uneven filling of the orbitals or slight distortion can give a site a gradient or an asymmetry that the structure's symmetry forbids. Where it makes a site's atoms differ, the largest is given. An NQR line leaves out the hyperfine field of that order, which would split it.", "The remaining notes are on the crystal's structure and ground state.", "The ground state's moments on neptunium are the spins alone, without the orbital moments that spin–orbit coupling brings. The real moments on neptunium, and their order, may be quite different, or they may vanish.", "r²SCAN+U can choose the wrong magnetic order, or give one to a crystal that really has none."], "caution": "Some of these results are doubtful; see the notes after them.", "values": {"sites": {"Tl1": {"Vzz_1e21_V_per_m2": 0.85, "asymmetry": 0.0}, "Tl2": {"Vzz_1e21_V_per_m2": -5.85, "asymmetry": 0.0}, "Hg": {"Vzz_1e21_V_per_m2": 0.39, "asymmetry": 0.0, "Vzz_axis": "along c (towards a neighbouring Tl)", "isotope": "201Hg", "quadrupole_coupling_size_MHz": 3.65, "highest_NQR_line_MHz": 1.82}, "Np": {"Vzz_1e21_V_per_m2": null}, "I1": {"Vzz_1e21_V_per_m2": -17.0, "asymmetry": 0.47, "isotope": "127I", "quadrupole_coupling_size_MHz": 284, "highest_NQR_line_MHz": 81.8}, "I2": {"Vzz_1e21_V_per_m2": 18.1, "asymmetry": 0.89, "isotope": "127I", "quadrupole_coupling_size_MHz": 300, "highest_NQR_line_MHz": 80.8}}}, "structure": {"cell": {"a": 8.464, "c": 24.217}, "sites": [["Tl", "3a", 0, 0, 0], ["Tl", "3a", 0, 0, 0.4749], ["Hg", "3a", 0, 0, 0.1499], ["Np", "3a", 0, 0, 0.6517], ["I", "9b", 0.0361, 0.7302, 0.5787], ["I", "9b", 0.0608, 0.3612, 0.3896]], "relaxed_in": "r²SCAN+U (U = 1 eV on Np)", "starting_structure": "a calculated one from the Alexandria database"}, "ground_state": {"method": "r²SCAN+U", "program": "dft", "energy_above_hull_meV_per_atom": 115, "magnetic_order": "ferromagnetic", "kind_of_order_is_decided_in_this_method": false}, "notes_on_the_results": {"notes": ["In 10²¹ V/m², Vzz comes out as +0.28 (asymmetry 0.00) at Np. That isn't given as a value, since the f shell may be partly filled, and this calculation can't be relied on for which of its orbitals are filled.", "Where the asymmetry is near 1, Vzz's sign and axis say little.", "The remaining notes are on the crystal's structure and ground state.", "The crystal's relaxation moved far from the starting structure.", "The magnetic order is undecided, since the lowest states are too close to rank with confidence. The spins lie 8.5 Å or more apart and hardly couple, so they would be paramagnetic at all but the lowest temperatures.", "The electrons with a U may settle in several states, and this is the lowest that a search found in this cell."]}, "run_times": {"this_property": ["r²SCAN+U single point with electric field gradients (10 atoms, 128 k-points, spin-polarised): 5.8 min on 4 vCPUs (Intel Xeon)."]}}